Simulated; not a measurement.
{"material": "Mg(0001) on Ti-ended TiB₂(0001) (aluminium diboride structure)", "family": "metal films on borides", "design": {"metal": "Mg(0001)", "substrate": "TiB2(0001):Ti"}, "interface": "Mg(0001) on Ti-ended TiB₂(0001) (aluminium diboride structure)", "metal_structure": "hcp", "model": "A clean film on a clean face, at 0 K. It is strained to a common cell with at least six of its atoms to a layer, and never to a smaller one or a multiple of that, even where the two lattices match, so it usually meets the face at many different sites. The work of adhesion is the work to part them, or twice the metal's surface energy if that is less. The contact angle follows from it by the Young–Dupré equation.", "method": "r²SCAN+rVV10 with PAW at 450 eV, in the DFT code. The learned potential PET-MAD searched for the face's reconstruction and the film's placing, and DFT relaxed the lowest that it found, with the ceramic's lower half held and the film's outer layers rigid. There is no dipole correction. Each material's crystal and surface energy, and an insulator's band edges, were calculated once beforehand, and aren't among this design's timed runs.", "check_against_measurements": {"summary": "The work of adhesion was compared with published wetting, mostly read at second hand (Samsonov 1973, Passerone 2006 and 2007, and others). Nearly all is of liquid drops, whose works were divided by 0.78, the median ratio of the liquids' measured tensions to the calculated surface energies. On 18 pairs, changes were 1.21 J/m² off, against 1.36 for predicting none. All 18 were calculated to wet fully, though 13 were measured at over 90°, perhaps on oxidised faces. Each value is then twice the metal's surface energy, whatever the substrate. With one disputed pair, Cu on TiB₂, the method is no better than predicting no change. The height is unchecked. Those pairs are all on TiB₂, ZrB₂ and HfB₂, so the other borides are unchecked, as are films of Sb, Bi and compounds.", "properties": {"work of adhesion": {"bar": "missed, with an error in a change of 1.21 J/m² where at most 0.45 was allowed, and 55% of signs right where 80% were needed", "least_change_taken_as_resolved": "1.3 J/m²"}}}, "caution": "Some of these results are doubtful; see the notes after them.", "work_of_adhesion_J_per_m2": 1.33, "work_to_part_J_per_m2": 2.74, "work_to_part_before_sides_relax_J_per_m2": 2.81, "work_to_part_by_PET_MAD_J_per_m2": 2.75, "given_back_as_sides_relax_J_per_m2": {"film": 0.06, "ceramic": 0.01}, "contact_angle_degrees": 0, "metal_surface_energy_J_per_m2": 0.66, "ceramic_surface_energy_mean_of_both_faces_J_per_m2": 4.68, "first_layer_above_highest_ceramic_atom_angstrom": 2.59, "first_layer_to_nearest_ceramic_atom": {"Mg–Ti": {"least_angstrom": 2.81, "mean_angstrom": 2.88, "film_atoms": 7, "film_atoms_near_the_least": 7, "near_means_within_angstrom": 0.35}, "Mg–B": {"least_angstrom": 4.06, "mean_angstrom": 4.2, "film_atoms": 7, "film_atoms_near_the_least": 7, "near_means_within_angstrom": 0.35}}, "in_the_top_angstrom_of_a_cell_of_the_bare_face": "1 Ti", "area_angstrom2": 55.4, "film_principal_strains": [-0.0507, -0.0507], "angle_as_laid_between_film_shortest_in_plane_bond_and_face_shortest_repeat_degrees": 21.8, "k_mesh": [4, 4, 1], "structure_relaxed_by_PET_MAD": {"cell_angstrom": [[-7.556, 2.618, 0.0], [-6.045, -5.235, 0.0], [0.0, 0.0, 29.399]], "elements": ["Ti", "Ti", "Ti", "Ti", "Ti", "Ti", "Ti", "B", "B", "B", "B", "B", "B", "B", "B", "B", "B", "B", "B", "B", "B", "Ti", "Ti", "Ti", "Ti", "Ti", "Ti", "Ti", "B", "B", "B", "B", "B", "B", "B", "B", "B", "B", "B", "B", "B", "B", "Ti", "Ti", "Ti", "Ti", "Ti", "Ti", "Ti", "B", "B", "B", "B", "B", "B", "B", "B", "B", "B", "B", "B", "B", "B", "Mg", "Mg", "Mg", "Mg", "Mg", "Mg", "Mg", "Mg", "Mg", "Mg", "Mg", "Mg", "Mg", "Mg", "Mg", "Mg", "Mg", "Mg", "Mg", "Mg", "Mg", "Mg", "Mg", "Mg", "Mg", "Mg", "Mg", "Mg"], "positions_angstrom": [[-10.536, -2.658, 13.423], [-9.083, 0.026, 13.433], [-7.557, -2.614, 13.426], [-6.098, -0.019, 13.418], [-4.509, -2.62, 13.434], [-3.03, -0.017, 13.436], [-7.534, 2.674, 13.419], [-4.539, 0.865, 11.879], [-9.067, -1.744, 11.874], [-7.555, -4.359, 11.874], [-6.047, -1.744, 11.873], [-12.079, -1.745, 11.877], [-3.023, -1.743, 11.869], [-7.561, 0.883, 11.878], [-9.066, -3.496, 11.869], [-7.565, -0.868, 11.87], [-6.04, -3.484, 11.87], [-4.539, -0.874, 11.88], [-10.574, -0.875, 11.879], [-1.51, -0.865, 11.879], [-6.044, 1.745, 11.88], [-10.578, -2.619, 10.268], [-9.068, 0.003, 10.265], [-7.556, -2.616, 10.263], [-6.047, 0.002, 10.268], [-4.532, -2.617, 10.265], [-3.023, 0.0, 10.265], [0.002, 0.003, 10.268], [-4.534, 0.872, 8.652], [-9.068, -1.745, 8.652], [-7.556, -4.363, 8.652], [-6.045, -1.745, 8.652], [-12.09, -1.745, 8.652], [-3.022, -1.745, 8.652], [-7.556, 0.872, 8.652], [-9.068, -3.49, 8.652], [-7.556, -0.872, 8.652], [-6.045, -3.49, 8.652], [-4.534, -0.872, 8.652], [-10.579, -0.872, 8.652], [-1.511, -0.872, 8.652], [-6.045, 1.745, 8.652], [-10.579, -2.618, 6.996], [-9.068, 0.0, 6.996], [-7.556, -2.618, 6.996], [-6.045, 0.0, 6.996], [-4.534, -2.618, 6.996], [-3.022, 0.0, 6.996], [0.0, 0.0, 6.996], [-4.534, 0.872, 5.5], [-9.068, -1.745, 5.5], [-7.556, -4.363, 5.5], [-6.045, -1.745, 5.5], [-12.09, -1.745, 5.5], [-3.022, -1.745, 5.5], [-7.556, 0.872, 5.5], [-9.068, -3.49, 5.5], [-7.556, -0.873, 5.5], [-6.045, -3.49, 5.5], [-4.534, -0.873, 5.5], [-10.579, -0.873, 5.5], [-1.511, -0.873, 5.5], [-6.045, 1.745, 5.5], [-13.923, -3.383, 16.077], [-8.636, -3.892, 15.96], [-11.217, -1.937, 16.052], [-13.485, -0.172, 15.961], [-8.224, -1.019, 15.969], [-16.68, -4.315, 15.972], [-11.306, -4.959, 16.083], [-12.148, -3.429, 18.705], [-14.511, -1.56, 18.653], [-9.348, -2.322, 18.648], [-11.729, -0.422, 18.681], [-6.538, -1.178, 18.654], [-14.964, -4.578, 18.688], [-9.745, -5.301, 18.687], [-13.879, -3.182, 21.337], [-8.698, -3.93, 21.337], [-11.073, -2.06, 21.337], [-13.448, -0.191, 21.337], [-8.266, -0.939, 21.337], [-16.686, -4.304, 21.337], [-11.504, -5.052, 21.337], [-12.152, -3.432, 23.9], [-14.527, -1.562, 23.9], [-9.346, -2.31, 23.9], [-11.72, -0.44, 23.9], [-6.539, -1.188, 23.9], [-14.959, -4.553, 23.9], [-9.777, -5.301, 23.9]]}, "structure_relaxed_by_DFT": {"cell_angstrom": [[-7.556, 2.618, 0.0], [-6.045, -5.235, 0.0], [0.0, 0.0, 29.399]], "elements": ["Ti", "Ti", "Ti", "Ti", "Ti", "Ti", "Ti", "B", "B", "B", "B", "B", "B", "B", "B", "B", "B", "B", "B", "B", "B", "Ti", "Ti", "Ti", "Ti", "Ti", "Ti", "Ti", "B", "B", "B", "B", "B", "B", "B", "B", "B", "B", "B", "B", "B", "B", "Ti", "Ti", "Ti", "Ti", "Ti", "Ti", "Ti", "B", "B", "B", "B", "B", "B", "B", "B", "B", "B", "B", "B", "B", "B", "Mg", "Mg", "Mg", "Mg", "Mg", "Mg", "Mg", "Mg", "Mg", "Mg", "Mg", "Mg", "Mg", "Mg", "Mg", "Mg", "Mg", "Mg", "Mg", "Mg", "Mg", "Mg", "Mg", "Mg", "Mg", "Mg", "Mg", "Mg"], "positions_angstrom": [[-10.546, -2.648, 13.416], [-9.083, 0.024, 13.422], [-7.561, -2.616, 13.417], [-6.088, -0.018, 13.413], [-4.515, -2.624, 13.422], [-3.035, -0.014, 13.423], [-7.541, 2.658, 13.411], [-4.539, 0.866, 11.889], [-9.068, -1.746, 11.888], [-7.556, -4.362, 11.889], [-6.048, -1.746, 11.888], [-12.083, -1.746, 11.888], [-3.024, -1.745, 11.882], [-7.56, 0.878, 11.889], [-9.067, -3.495, 11.883], [-7.563, -0.871, 11.883], [-6.042, -3.488, 11.884], [-4.54, -0.875, 11.891], [-10.576, -0.876, 11.89], [-1.511, -0.867, 11.89], [-6.045, 1.744, 11.892], [-10.578, -2.62, 10.275], [-9.069, 0.002, 10.273], [-7.557, -2.618, 10.271], [-6.047, -0.001, 10.275], [-4.533, -2.618, 10.272], [-3.024, -0.001, 10.273], [0.0, 0.002, 10.275], [-4.534, 0.872, 8.652], [-9.068, -1.745, 8.652], [-7.556, -4.363, 8.652], [-6.045, -1.745, 8.652], [-12.09, -1.745, 8.652], [-3.022, -1.745, 8.652], [-7.556, 0.872, 8.652], [-9.068, -3.49, 8.652], [-7.556, -0.872, 8.652], [-6.045, -3.49, 8.652], [-4.534, -0.872, 8.652], [-10.579, -0.872, 8.652], [-1.511, -0.872, 8.652], [-6.045, 1.745, 8.652], [-10.579, -2.618, 6.996], [-9.068, 0.0, 6.996], [-7.556, -2.618, 6.996], [-6.045, 0.0, 6.996], [-4.534, -2.618, 6.996], [-3.022, 0.0, 6.996], [0.0, 0.0, 6.996], [-4.534, 0.872, 5.5], [-9.068, -1.745, 5.5], [-7.556, -4.363, 5.5], [-6.045, -1.745, 5.5], [-12.09, -1.745, 5.5], [-3.022, -1.745, 5.5], [-7.556, 0.872, 5.5], [-9.068, -3.49, 5.5], [-7.556, -0.873, 5.5], [-6.045, -3.49, 5.5], [-4.534, -0.873, 5.5], [-10.579, -0.873, 5.5], [-1.511, -0.873, 5.5], [-6.045, 1.745, 5.5], [-13.935, -3.346, 16.091], [-8.672, -3.882, 15.964], [-11.195, -1.939, 16.064], [-13.484, -0.19, 15.97], [-8.215, -0.998, 15.974], [-16.682, -4.312, 15.945], [-11.337, -4.983, 16.096], [-12.154, -3.431, 18.678], [-14.514, -1.566, 18.634], [-9.356, -2.326, 18.629], [-11.741, -0.412, 18.651], [-6.538, -1.182, 18.635], [-14.973, -4.598, 18.656], [-9.734, -5.306, 18.656], [-13.872, -3.182, 21.272], [-8.691, -3.93, 21.272], [-11.066, -2.061, 21.272], [-13.44, -0.191, 21.272], [-8.259, -0.939, 21.272], [-16.679, -4.304, 21.272], [-11.497, -5.052, 21.272], [-12.145, -3.432, 23.834], [-14.52, -1.562, 23.834], [-9.338, -2.31, 23.834], [-11.713, -0.44, 23.834], [-6.532, -1.188, 23.834], [-14.952, -4.554, 23.834], [-9.77, -5.302, 23.834]]}, "work_of_adhesion_is_capped": "The calculated work to part is larger than the metal's own work of cohesion, so the work of adhesion is the latter. The work to part is the interface's, and a margin of under about 0.1 J/m² doesn't settle which would break first.", "notes_on_the_results": {"known_limit": "The work to part is the strained film's, while the metal's surface energy is the unstrained one. The contact angle, the cap on the work of adhesion and any interface energy therefore mix the two, and may be biased where the strain changes the film's area by over 5%, as it does in this cell. The size of that bias wasn't calculated. "}, "run_times": ["search of a film's placings with PET-MAD (91 atoms): 32 s on 16 vCPUs (Intel Xeon).", "r²SCAN+rVV10 relaxation of a slab, 5 runs (28 to 91 atoms): 22 to 154 s each on 16 vCPUs (AMD EPYC, Intel Xeon)."]}